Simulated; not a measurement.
{"formula": "VW7", "space_group": "P4/mmm", "property": "plasma frequency and Fermi velocity", "method": {"name": "r²SCAN", "program": "The DFT code and BoltzTraP2 26.3.1", "known_error": "In our tests on 28 metals, its plasma frequencies missed the measured ones by 13% in the median and were mostly too high, most of all in the magnets Fe and FeSn, at 1.7 and 2.6 times the measured."}, "notes": ["BoltzTraP2 interpolated the bands from 6930 irreducible k-points. The sums over the Fermi surface are at 300 K, without spin–orbit coupling. The plasma frequency is Drude's, unscreened. All electrons are taken to have one mean free path λ, which isn't calculated. Correlations that make electrons heavier are left out."], "values": {"plasma_frequency_eV": 6.45, "rms_fermi_velocity_1e5_m_per_s": 8.33, "resistivity_times_mean_free_path_1e-16_ohm_m2": 10.8, "lowest_plasma_frequency_eV": 6.42, "highest_plasma_frequency_eV": 6.47, "resistivity_times_mean_free_path_along_best_axis_1e-16_ohm_m2": 10.8, "resistivity_times_mean_free_path_along_worst_axis_1e-16_ohm_m2": 10.8}, "structure": {"cell": {"a": 4.449, "c": 6.296}, "sites": [["V", "1a", 0, 0, 0], ["W", "1b", 0, 0, 0.5], ["W", "1c", 0.5, 0.5, 0], ["W", "1d", 0.5, 0.5, 0.5], ["W", "4i", 0, 0.5, 0.2473]], "relaxed_in": "r²SCAN", "starting_structure": "a calculated one from the Open Quantum Materials Database"}, "ground_state": {"method": "r²SCAN", "program": "dft", "energy_above_hull_meV_per_atom": 0, "magnetic_order": "none"}, "notes_on_the_results": {"notes": ["The plasma frequency is 6.47 eV in the ab plane and 6.42 along c, with a root mean square of 6.45. On their own k-mesh, these sums have 0.36 states per eV and atom at the Fermi level."]}, "run_times": {"this_property": ["r²SCAN single point with band energies, 2 runs (8 atoms, 392 k-points): 13 s (bands at 72 k-points) and 16 s (bands at 168 k-points) on 4 vCPUs (AMD EPYC).", "r²SCAN single point with band energies, 14 runs (8 atoms, 392 k-points): from 9 s (bands at 320 k-points) to 31 s (bands at 1,386 k-points) on 16 vCPUs, summing to 3.7 min.", "BoltzTraP2, band interpolation and Boltzmann transport, 5 runs (8 atoms, 12 bands): from 17 s (72 irreducible k-points) to 63 s (2,520 irreducible k-points) on 4 vCPUs (AMD EPYC), summing to 2.4 min.", "BoltzTraP2, band interpolation and Boltzmann transport (8 atoms, 12 bands, 6,930 irreducible k-points): 4.6 min on 32 vCPUs (AMD EPYC).", "Together these used 3.7 vCPU-hours."]}}